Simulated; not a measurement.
{"formula": "MnCr2Se4", "space_group": "Fd-3m", "property": "Bader charges", "method": {"name": "r²SCAN, with Bader's analysis of the density", "program": "our DFT code", "known_error": "In our tests on over 100 crystals, our DFT code's and VASP's mean charges of an element differed by 0.01 e in the median, and by about 0.3 e at most, in perchlorates, where our DFT code's match a calculation with all the electrons."}, "notes": ["A Bader charge is not an oxidation state: in a salt it's usually smaller, and in an alloy it also counts how the atoms share the space.", "Our own script averages the atoms' charges, and gives any maximum of the density on a bond between two like atoms of a non-metal or metalloid to those atoms.", "The remaining notes are on the crystal's structure and ground state.", "r²SCAN can choose the wrong magnetic order, or give one to a crystal that really has none."], "caution": "The crystal's structure or ground state is in some doubt; see the notes after the results.", "structure": {"origin_choice": 2, "cell": {"a": 10.66}, "sites": [["Mn", "8a", 0.125, 0.125, 0.125], ["Cr", "16d", 0.5, 0.5, 0.5], ["Se", "32e", 0.2608, 0.2608, 0.2608]], "relaxed_in": "r²SCAN", "starting_structure": "a calculated one from the Alexandria database"}, "values": {"mean_charges_e": {"Mn": 1.15, "Cr": 1.28, "Se": -0.93}, "mean_basin_volumes_Å3": {"Mn": 15.4, "Cr": 10.9, "Se": 28.6}}, "ground_state": {"method": "r²SCAN", "program": "our DFT code", "energy_above_hull_meV_per_atom": 0, "magnetic_order": "ferromagnetic"}, "notes_on_the_results": {"notes": ["The remaining notes are on the crystal's structure and ground state.", "The gap depends on the magnetic order: on the k-points of the final runs in r²SCAN, an order with opposed spins at +12.5 meV per Mn or Cr atom has a gap about 0.5 eV wider than the given order's.", "Without a U, the gap in r²SCAN of a compound with moments on an open d shell can be several times too narrow."]}, "run_times": {"this_property": ["Our DFT code, r²SCAN single point with Bader charges (14 atoms, 5×5×5 k-mesh, spin-polarised): 56 s on 4 vCPUs (AMD EPYC)."]}}